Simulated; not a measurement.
{"formula": "AuGa2Se4", "space_group": "P-42m", "property": "Mössbauer parameters", "of": {"nucleus": "197Au"}, "method": {"name": "r²SCAN+rVV10", "program": "dft", "known_error": "Those of linear gold(I) were 11 to 38% too small, and those of square-planar gold(III) up to 1.9 mm/s off, most of all where the measured one is near zero."}, "notes": ["Spin–orbit coupling is left out, which can move the gradients at and beside Au. In our tests it moved some heavy elements' by next to nothing, and Bi's in Bi₂Se₃ by over half."], "structure": {"cell": {"a": 5.304, "c": 6.096}, "sites": [["Au", "1a", 0, 0, 0], ["Ga", "2f", 0.5, 0, 0.5], ["Se", "4n", 0.2735, 0.2735, 0.252]], "relaxed_in": "r²SCAN+rVV10", "starting_structure": "a calculated one from the Alexandria database"}, "values": {"sites": {"Au": {"isomer_shift_mm_per_s": null, "quadrupole_splitting_mm_per_s": -0.84, "Vzz_1e21_V_per_m2": -7.96, "asymmetry": 0, "Vzz_axis": "along c"}}}, "ground_state": {"method": "r²SCAN+rVV10", "program": "dft", "energy_above_hull_meV_per_atom": 96, "magnetic_order": "none"}, "notes_on_the_results": {"notes": ["The parameters are for atoms at rest. Velocities are for the γ ray of 77.3 keV. The splitting has the sign of eQVzz, for the ground level's tabulated quadrupole moment Q of +547 mb (Stone, IAEA, INDC(NDS)-0833, 2021).", "At Au the isomer shift comes out as −0.95 mm/s.", "By Löwdin's projections in the DFT code, Au's d orbitals hold 9.68 electrons, and dxy + dx²−y² − (dxz + dyz)/2 − dz² is +0.07, with z along the axis of Vzz. These counts move charge from anions to cations, so they compare only between sites with like neighbours, and to about 0.03 electron. A positive imbalance makes Vzz more positive, but uneven p orbitals, which aren't counted, often outweigh it.", "The isomer shift is against a source in Pt, from the density at the nucleus by a straight line that is fitted to the measured shifts of 12 sites. It misses those by nearly a fifth of their range, so the shift isn't given as a value."]}, "run_times": {"this_property": ["r²SCAN+rVV10 single point with electric field gradients (7 atoms, 2,178 k-points): 1.9 min on 4 vCPUs (Intel Xeon).", "r²SCAN+rVV10 single point with electric field gradients on a coarser k-mesh as a check (7 atoms, 1,008 k-points): 24 s on 4 vCPUs (Intel Xeon).", "r²SCAN+rVV10 single point (7 atoms, 490 k-points): 24 s on 4 vCPUs (AMD EPYC).", "Together these used 11 vCPU-minutes."]}}